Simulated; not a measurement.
{"formula": "Co2Mn0.5Ti0.5Sn", "space_group": "Fm-3m", "property": "random alloy", "of": {"alloy": "Co2Mn1-xTixSn", "x": 0.5}, "method": {"name": "r²SCAN on a special quasirandom cell of 64 atoms, at 0 K and without the entropy of mixing", "program": "The DFT code, and icet 4.0 for the arrangement", "known_error": "We have no test on such alloys, and in our tests on eight alloys of two metals, the mixing energy missed the measured or fitted one by 17 meV per atom on average, and by 48 in Cu–Au."}, "notes": ["In our tests on metals, r²SCAN made strong magnets' moments 14% too large on average, and gave moments to many that have no magnetic order, which can also shift a mixing energy.", "The distances are means over each shared site's 8 nearest atoms.", "r²SCAN puts the magnetic metals Cr, Fe and Co too low in energy beside many of their compounds, so one that has been made can seem unstable, most of all where that element is among its competing phases. In our tests, the formation energies of CoSb, Co₂P, Zr₂Co, HfCo₂, FeGe, FeSi and Cr₃Si lay about 0.1 to 0.2 eV per atom above measured ones, but those of Pt's alloys with Cr or Fe (CrPt₃, FePt, FePt₃ and Fe₃Pt) lay about as far below. r²SCAN puts grey tin, the reference for Sn, about 0.1 eV per atom too far below white tin, the metal (against the real difference in Mehl et al., arXiv:2010.07168). So a metal's formation energy can be about 0.1 eV too high for each Sn atom, as our fit to measured intermetallics also finds, with a wide scatter. That changes its energy above the hull only where elemental Sn is a competing phase."], "values": {"mixing_energy_meV_per_atom": 1.8, "interaction_parameter_eV_per_shared_site": 0.029, "formation_energy_eV_per_atom": -0.251, "net_spin_moment_μB_per_atom": 0.88, "mean_sizes_of_spin_moments_in_atomic_spheres_μB": {"Co": 1.12, "Mn": 3.54, "Ti": 0.36}, "density_g_per_cm3": 8.81, "volume_Å3_per_atom": 13.56, "volume_above_vegards_law_percent": 0.3, "mean_nearest_neighbour_distances_Å": {"Co–Mn": 2.61, "Co–Ti": 2.59}}, "structure": {"cell": {"a": 6.009}, "sites": [["Co", "8c", 0.25, 0.25, 0.25], [{"Mn": 0.5, "Ti": 0.5}, "4a", 0, 0, 0], ["Sn", "4b", 0.5, 0.5, 0.5]], "relaxed_in": "r²SCAN", "starting_structure": "one between the relaxed Co2MnSn and Co2TiSn, both begun in the structure of Co2MnSn, which is a measured one from the Crystallography Open Database"}, "ground_state": {"method": "r²SCAN", "program": "dft", "energy_above_hull_meV_per_atom": 2}, "notes_on_the_results": {"notes": ["The mixing energy takes the end members on the cell's own k-points, and would be 1.7 meV per atom with them on their usual meshes. In our tests on small cells of metals, the k-points left errors of up to 4 meV per atom in the mixing energy.", "The cell's spins were started in the ferromagnetic order that was found for Co2MnSn, but any on Ti as they lie in Co2TiSn. No other start was tried, so a lower state may exist, and a real alloy's spins may be disordered. The mixing energy is taken from each end member's own lowest state, which for Co2TiSn is ferromagnetic.", "Of its spins, 8 of the 8 on Ti ended against the net moment, and none had turned over.", "The structure is the supercell's average, in Co2MnSn's symmetry, and the atoms lie up to 0.05 Å from its sites. A learned potential took the relaxation's first steps, and DFT finished it.", "The formation energy is relative to ferromagnetic fcc Co (lower in r²SCAN than its usual form), antiferromagnetic δ-Mn (lower in r²SCAN than its usual form), ω-Ti (lower in r²SCAN than its usual form) and grey Sn."]}, "run_times": {"this_property": ["r²SCAN single point, 10 runs (spin-polarised): from 4 s (4 atoms, 6×6×6 k-mesh) to 51 s (8 atoms, 864 k-points) on 4 vCPUs, summing to 3.0 min.", "r²SCAN relaxation, 4 runs (spin-polarised): from 6 s (4 atoms, 9×9×9 k-mesh, 4 steps) to 2.0 min (8 atoms, 392 k-points, 9 steps) on 4 vCPUs, summing to 2.9 min.", "r²SCAN relaxation (16 atoms, 200 k-points, spin-polarised, 5 steps): 18 s on 16 vCPUs (AMD EPYC).", "r²SCAN single point, 2 runs (spin-polarised, light settings): 29 s (4 atoms, 1,024 k-points) and 2.6 min (8 atoms, 512 k-points) on 4 vCPUs (Intel Xeon).", "r²SCAN single point with band energies (4 atoms, 16×16×16 k-mesh, bands at 145 k-points, spin-polarised): 16 s on 4 vCPUs (Intel Xeon 6975P-C).", "r²SCAN single point with density of states (4 atoms, 14×14×14 k-mesh, spin-polarised): 5 s on 16 vCPUs (AMD EPYC).", "r²SCAN+SOC single point with density of states (4 atoms, 14×14×14 k-mesh): 2.7 min on 4 vCPUs (AMD EPYC 9R45).", "The learned potential PET-OMat, first guess at the structure, which DFT may not use (4 atoms): 10 s on 4 vCPUs (AMD EPYC).", "r²SCAN single point, 11 runs: from 4 s (4 atoms, 6×6×6 k-mesh, spin-polarised) to 29 s (8 atoms, 768 k-points, spin-polarised) on 4 vCPUs (AMD EPYC), summing to 2.0 min.", "r²SCAN single point, 4 runs (spin-polarised): from 11 s (8 atoms, 864 k-points) to 11 min (64 atoms, 5×5×5 k-mesh) on 16 vCPUs (AMD EPYC), summing to 12 min.", "r²SCAN relaxation (4 atoms, 9×9×9 k-mesh, spin-polarised, 4 steps): 9 s on 4 vCPUs (AMD EPYC).", "r²SCAN relaxation, 6 runs (spin-polarised): from 10 s (4 atoms, 16×16×16 k-mesh, 4 steps) to 6.1 min (64 atoms, 48 k-points, 4 steps) on 16 vCPUs (AMD EPYC), summing to 7.3 min.", "r²SCAN single point with band energies, 3 runs (4 atoms, 16×16×16 k-mesh, spin-polarised): from 16 s (bands at 6 k-points) to 18 s (bands at 132 k-points) on 4 vCPUs (AMD EPYC), summing to 51 s.", "The learned potential PET-OMat, relaxations of the shaken end members, with the choice of their supercell (64 atoms): 26 s on 4 vCPUs (AMD EPYC).", "icet and the learned potential PET-OMat, search for a special quasirandom structure, and its relaxation to start DFT from (64 atoms): 26 s on 4 vCPUs (AMD EPYC).", "Together these used 6.2 vCPU-hours.", "Of these, the runs added for a random alloy's supercell (methods run: r²SCAN, a learned potential) used 6.0 vCPU-hours.", "A calculation may also rest on runs that weren't added for it.", "Its runs, timed or not, include those on its pure end members."]}}